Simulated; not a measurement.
{"formula": "RuOsTe4", "space_group": "P2/m", "property": "Bader charges", "method": {"name": "r²SCAN, with Bader's analysis of the density", "program": "our DFT code", "known_error": "In our tests on over 100 crystals, our DFT code's and VASP's mean charges of an element differed by 0.01 e in the median, and by about 0.3 e at most, in perchlorates, where our DFT code's match a calculation with all the electrons."}, "notes": ["A Bader charge is not an oxidation state: in a salt it's usually smaller, and in an alloy it also counts how the atoms share the space.", "Our own script averages the atoms' charges, and gives any maximum of the density on a bond between two like atoms of a non-metal or metalloid to those atoms.", "The values leave out spin–orbit coupling."], "caution": "The crystal's structure or ground state is in some doubt; see the notes after the results.", "structure": {"cell": {"a": 5.328, "b": 4.056, "c": 6.439, "beta": 89.97}, "sites": [["Ru", "1a", 0, 0, 0], ["Os", "1h", 0.5, 0.5, 0.5], ["Te", "2m", 0.2213, 0, 0.633], ["Te", "2n", 0.2792, 0.5, 0.1329]], "relaxed_in": "r²SCAN", "starting_structure": "a calculated one from the Open Quantum Materials Database"}, "values": {"mean_charges_e": {"Ru": -0.06, "Os": -0.18, "Te": 0.06}, "mean_basin_volumes_Å3": {"Ru": 17.8, "Os": 19.8, "Te": 25.4}}, "ground_state": {"method": "r²SCAN", "program": "our DFT code", "energy_above_hull_meV_per_atom": 0, "magnetic_order": "none"}, "notes_on_the_results": {"notes": ["The remaining notes are on the crystal's structure and ground state.", "Without spin–orbit coupling, a narrow gap in r²SCAN of a compound of Sb, Te, Hg or Tl can be too wide as well as too narrow."]}, "run_times": {"this_property": ["Our DFT code, r²SCAN single point with Bader charges (6 atoms, 280 k-points): 13 s on 4 vCPUs (AMD EPYC)."]}}